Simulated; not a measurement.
{"series": "Loss of H from BHₙ as a radical, in the gas", "what_changes": "the number of ligands, n", "about": "These values are gathered from the members' own records, and the series may have further members that aren't given here. A pair of members is compared in the methods that have both. The methods disagree on it if two put it in opposite orders, each by more than any stated margin, and it's otherwise too close to tell if one is within that margin. Signs are counted likewise. A percentage is null where the mean size is within the margin. Agreement between methods doesn't show that they're right.", "quantities": [{"quantity": "the reaction's enthalpy at 298 K, in kJ/mol", "methods_and_checks": ["Single points, in Gaussian bases, on PBE0-D3(BJ) structures, with shared vibrational and spin–orbit terms. CCSD(T) is in a triple-zeta basis, with MP2's correction to quadruple zeta. A member may never have been made. The check that follows covers only the members that are marked as within it. On 36 measured main-group bond enthalpies (nearly all to H, halogens or alkyls, and none of them to Ga or In), ωB97M-V is off by a mean of 10 kJ/mol (3.1%), and passes the marks that were set beforehand."], "members": [{"member": "BH3", "ωB97M-V": 444.8, "PBE0-D3(BJ)": 423.9, "r²SCAN-D4": 421.3, "ωB97M(2)": 441.0, "CCSD(T)": 438.9}, {"member": "BH2", "note": "The DFT code warned of BH in r²SCAN-D4 (unstable start), so that method's value is less sure.", "ωB97M-V": 340.8, "PBE0-D3(BJ)": 363.5, "r²SCAN-D4": 375.6, "ωB97M(2)": 349.2, "CCSD(T)": 332.0}, {"member": "BH", "note": "The DFT code warned of BH in r²SCAN-D4 (unstable start), so that method's value is less sure.", "ωB97M-V": 347.3, "PBE0-D3(BJ)": 330.2, "r²SCAN-D4": 332.6, "ωB97M(2)": 343.2, "CCSD(T)": 343.2}], "agreement": {"margin": 4.0, "all methods": {"on_each_member's_sign": {"agree": 3, "disagree": 0}, "on_each_pair's_order": {"agree": 2, "disagree": 1}}, "PBE0-D3(BJ) against ωB97M-V": {"on_each_member's_sign": {"agree": 3, "disagree": 0}, "on_each_pair's_order": {"agree": 2, "disagree": 1}, "mean_difference": -5.1, "mean_absolute_difference_as_percent_of_the_mean_size": 5.4, "mean_absolute_difference_in_changes_between_members_as_percent_of_their_mean_size": 41.9}, "r²SCAN-D4 against ωB97M-V": {"on_each_member's_sign": {"agree": 3, "disagree": 0}, "on_each_pair's_order": {"agree": 2, "disagree": 1}, "mean_difference": -1.13, "mean_absolute_difference_as_percent_of_the_mean_size": 6.4, "mean_absolute_difference_in_changes_between_members_as_percent_of_their_mean_size": 56.1}, "ωB97M(2) against ωB97M-V": {"on_each_member's_sign": {"agree": 3, "disagree": 0}, "on_each_pair's_order": {"agree": 2, "disagree": 1}, "mean_difference": 0.167, "mean_absolute_difference_as_percent_of_the_mean_size": 1.4, "mean_absolute_difference_in_changes_between_members_as_percent_of_their_mean_size": 12.0}, "CCSD(T) against ωB97M-V": {"on_each_member's_sign": {"agree": 3, "disagree": 0}, "on_each_pair's_order": {"agree": 3, "disagree": 0}, "mean_difference": -6.27, "mean_absolute_difference_as_percent_of_the_mean_size": 1.7, "mean_absolute_difference_in_changes_between_members_as_percent_of_their_mean_size": 4.5}}}, {"quantity": "the length of the bond that breaks, in Å", "methods_and_checks": ["Relaxed in PBE0-D3(BJ), in the DFT code. On 33 measured gas-phase bond lengths, PBE0-D3(BJ) is off by a mean of 0.009 Å (0.5%), and passes the marks that were set beforehand."], "members": [{"member": "BH3", "PBE0-D3(BJ)": 1.193}, {"member": "BH2", "PBE0-D3(BJ)": 1.191}, {"member": "BH", "PBE0-D3(BJ)": 1.234}]}]}